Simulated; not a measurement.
{"material": "amorphous Zr₀.₈Ta₀.₂O₂.₁ on monolayer WS₂", "family": "amorphous insulators on monolayer channels", "design": {"channel": "WS2", "host": "Zr", "guest": "Ta", "share": 0.2, "nitrogen": 0}, "what": "one cell of amorphous Zr₀.₈Ta₀.₂O₂.₁", "formula": "Ta6Zr24O63", "method": "Quenched from the melt with the learned potential PET-MAD, which also gave the vibrations, and relaxed with its cell in r²SCAN (our DFT code). The gap with vibrations is from one snapshot, so its difference from the gap at rest is noisy. A gap is at Γ. It passes over one filled level for every 20 anions, and up to as many empty ones that are spread over fewer than ten atoms. The optical permittivity is from r²SCAN in VASP.", "check_against_measurements": {"summary": "This method failed its check, against 20 barriers for holes by photoemission on MoS₂ and WS₂ of one or more layers. A change of insulator was 1.31 eV off (root mean square), where 0.5 was allowed and predicting no change gives 1.28. The values were 1.0 eV off, and the worst, one each of TiO₂ and ZnO, 2.5 eV. Three changes of channel on silica were 0.95 eV off, against 0.57. Six conduction edges by internal photoemission were from 0.4 eV too low to 1.4 eV too high. These figures are from before hydrogen was tethered to the anions in the melt. The channel's gap, which the barrier for electrons subtracts, is unchecked, as are the density, the permittivity and the bonds.", "properties": {}}, "caveats": ["By our own rule, a cell is partly crystallised if its cations' strongest Bragg peak is over half a perfect crystal's. Glassy ones have 0.15 to 0.4 of it, and some lie between.", "The hybrid's gaps of these glasses can miss those of real films by about 2 eV either way. Silica's is 9.9 eV against a measured 8.9 (Afanas'ev and Stesmans, 2000)."], "quench_ps": 13.8, "partly_crystallised": false, "density_g_cm3": 5.73, "optical_permittivity_zz": 4.438, "gap_ev": {"r2scan": 4.22, "hse06": 5.304, "dielectric_dependent_pbe0": 5.839, "dielectric_dependent_pbe0_with_vibrations": 5.473}, "cations": {"Ta": {"anions_around": 6.0, "median_bond_angstrom": 1.957}, "Zr": {"anions_around": 6.542, "median_bond_angstrom": 2.132}}, "largest_force_left_ev_angstrom": 0.037, "structure_from_learned_potential": {"lattice_angstrom": [[10.75, 0.0, 0.0], [0.0, 10.75, 0.0], [0.0, 0.0, 10.75]], "sites_fractional": [["Zr", 0.9744, 0.5803, 0.2116], ["Zr", 0.1865, 0.3245, 0.5692], ["O", 0.0165, 0.4037, 0.2851], ["Ta", 0.9114, 0.8406, 0.4381], ["O", 0.4529, 0.6434, 0.1163], ["O", 0.8053, 0.9936, 0.5298], ["O", 0.3957, 0.3958, 0.2498], ["Zr", 0.9728, 0.6643, 0.9195], ["O", 0.5864, 0.9702, 0.4201], ["O", 0.008, 0.5043, 0.7941], ["O", 0.2692, 0.9622, 0.5242], ["O", 0.0432, 0.9502, 0.4989], ["Zr", 0.6216, 0.8809, 0.5769], ["O", 0.56, 0.6923, 0.6031], ["O", 0.5554, 0.2256, 0.2645], ["O", 0.6108, 0.2178, 0.5097], ["O", 0.201, 0.588, 0.9483], ["O", 0.791, 0.2773, 0.3089], ["O", 0.2656, 0.8253, 0.029], ["O", 0.8414, 0.5361, 0.3726], ["Ta", 0.2102, 0.066, 0.3901], ["O", 0.3789, 0.1596, 0.819], ["Zr", 0.9183, 0.5697, 0.6502], ["O", 0.72, 0.8873, 0.7358], ["Zr", 0.3605, 0.5847, 0.2796], ["O", 0.0911, 0.1874, 0.4429], ["Zr", 0.1292, 0.8431, 0.6515], ["O", 0.4097, 0.5719, 0.8215], ["O", 0.1533, 0.1583, 0.6738], ["O", 0.9151, 0.0134, 0.0122], ["Ta", 0.2619, 0.4398, 0.8879], ["Zr", 0.5748, 0.4243, 0.9038], ["Zr", 0.6622, 0.585, 0.4755], ["Zr", 0.7091, 0.284, 0.6771], ["O", 0.9504, 0.5065, 0.0338], ["O", 0.3659, 0.6545, 0.4473], ["Zr", 0.8397, 0.0218, 0.8459], ["O", 0.8513, 0.2287, 0.5258], ["O", 0.1806, 0.6103, 0.2307], ["Zr", 0.3014, 0.7369, 0.8591], ["Zr", 0.9767, 0.1073, 0.6037], ["Zr", 0.4572, 0.3011, 0.4199], ["O", 0.8214, 0.6577, 0.7776], ["O", 0.5763, 0.2308, 0.9977], ["O", 0.8531, 0.934, 0.3024], ["Zr", 0.1647, 0.801, 0.1917], ["O", 0.0212, 0.4178, 0.5482], ["O", 0.7131, 0.0701, 0.1878], ["O", 0.7582, 0.385, 0.8442], ["O", 0.7617, 0.7536, 0.4895], ["O", 0.5825, 0.598, 0.3082], ["Zr", 0.5303, 0.0601, 0.8828], ["Zr", 0.7143, 0.0994, 0.3906], ["O", 0.0987, 0.7597, 0.821], ["O", 0.9057, 0.1981, 0.7669], ["O", 0.3919, 0.3768, 0.9911], ["O", 0.548, 0.3609, 0.7353], ["O", 0.6787, 0.1315, 0.7837], ["O", 0.2716, 0.7086, 0.6679], ["Ta", 0.6367, 0.6122, 0.1377], ["O", 0.0067, 0.7446, 0.3278], ["Zr", 0.7217, 0.251, 0.1321], ["Zr", 0.4411, 0.8569, 0.1044], ["O", 0.4359, 0.0464, 0.065], ["O", 0.2572, 0.9318, 0.7698], ["O", 0.1363, 0.3275, 0.9236], ["O", 0.3206, 0.1573, 0.2894], ["O", 0.8785, 0.2562, 0.0459], ["O", 0.8362, 0.7987, 0.9555], ["O", 0.2611, 0.4266, 0.7083], ["O", 0.34, 0.1933, 0.5328], ["O", 0.628, 0.8026, 0.1057], ["Zr", 0.6712, 0.7737, 0.8764], ["Ta", 0.3254, 0.0688, 0.6811], ["Ta", 0.9029, 0.3755, 0.4099], ["O", 0.4897, 0.9914, 0.6818], ["O", 0.3453, 0.8105, 0.2553], ["O", 0.6525, 0.4352, 0.1074], ["O", 0.7751, 0.4595, 0.5798], ["O", 0.8003, 0.6653, 0.1749], ["O", 0.6338, 0.6021, 0.9469], ["O", 0.6824, 0.9693, 0.9577], ["Zr", 0.4224, 0.2352, 0.1354], ["Zr", 0.8021, 0.9124, 0.1168], ["O", 0.0213, 0.7369, 0.0892], ["Zr", 0.9436, 0.3506, 0.9075], ["O", 0.9788, 0.962, 0.7279], ["Zr", 0.387, 0.5663, 0.6046], ["O", 0.3011, 0.4251, 0.4704], ["O", 0.5282, 0.4573, 0.5061], ["O", 0.4773, 0.8395, 0.8988], ["O", 0.9986, 0.7224, 0.5739], ["O", 0.139, 0.9749, 0.265]]}, "structure_after_r2scan": {"lattice_angstrom": [[10.815, 0.168, 0.28], [0.168, 10.582, -0.163], [0.28, -0.163, 10.858]], "sites_fractional": [["Zr", 0.9726, 0.5776, 0.2305], ["Zr", 0.1907, 0.3332, 0.5544], ["O", 0.0332, 0.4049, 0.3022], ["Ta", 0.8969, 0.8371, 0.4551], ["O", 0.4464, 0.6702, 0.155], ["O", 0.7676, 0.9721, 0.5243], ["O", 0.4114, 0.3873, 0.2383], ["Zr", 0.0085, 0.6695, 0.9452], ["O", 0.5718, 0.9511, 0.3936], ["O", 0.9839, 0.5327, 0.8071], ["O", 0.2475, 0.9728, 0.5314], ["O", 0.0168, 0.9475, 0.518], ["Zr", 0.6044, 0.8708, 0.559], ["O", 0.535, 0.6895, 0.572], ["O", 0.5716, 0.215, 0.2571], ["O", 0.6147, 0.2061, 0.4956], ["O", 0.2058, 0.5989, 0.9431], ["O", 0.815, 0.2543, 0.3126], ["O", 0.2632, 0.8259, 0.0456], ["O", 0.8338, 0.5161, 0.3624], ["Ta", 0.2301, 0.0483, 0.3722], ["O", 0.3975, 0.1505, 0.8228], ["Zr", 0.8896, 0.5698, 0.6615], ["O", 0.6494, 0.8806, 0.7383], ["Zr", 0.3485, 0.5664, 0.2841], ["O", 0.1102, 0.1846, 0.4517], ["Zr", 0.1153, 0.8486, 0.6595], ["O", 0.3995, 0.5938, 0.8022], ["O", 0.1659, 0.1857, 0.6825], ["O", 0.9395, 0.9754, 0.0173], ["Ta", 0.2872, 0.4521, 0.8722], ["Zr", 0.6091, 0.4116, 0.9129], ["Zr", 0.6576, 0.568, 0.4701], ["Zr", 0.6889, 0.2786, 0.6501], ["O", 0.9693, 0.5043, 0.0534], ["O", 0.3401, 0.6661, 0.4359], ["Zr", 0.8656, 0.0641, 0.8835], ["O", 0.8644, 0.2187, 0.5392], ["O", 0.1823, 0.6189, 0.2237], ["Zr", 0.2986, 0.7581, 0.8565], ["Zr", 0.999, 0.1235, 0.6179], ["Zr", 0.4605, 0.291, 0.4083], ["O", 0.7385, 0.6404, 0.7397], ["O", 0.6011, 0.238, 0.0068], ["O", 0.8411, 0.91, 0.3066], ["Zr", 0.1549, 0.814, 0.206], ["O", 0.0162, 0.4205, 0.5576], ["O", 0.7367, 0.0577, 0.1734], ["O", 0.7772, 0.393, 0.8309], ["O", 0.7584, 0.7302, 0.4959], ["O", 0.5774, 0.5753, 0.3104], ["Zr", 0.5565, 0.0335, 0.8455], ["Zr", 0.7061, 0.0665, 0.3667], ["O", 0.0999, 0.7858, 0.8383], ["O", 0.9448, 0.2158, 0.7814], ["O", 0.4016, 0.3819, 0.9821], ["O", 0.5509, 0.3623, 0.7494], ["O", 0.6987, 0.1347, 0.7704], ["O", 0.2554, 0.7164, 0.6668], ["Ta", 0.6347, 0.6181, 0.1473], ["O", 0.0079, 0.7337, 0.3506], ["Zr", 0.737, 0.2486, 0.1436], ["Zr", 0.4366, 0.8688, 0.1084], ["O", 0.4514, 0.0493, 0.0553], ["O", 0.2557, 0.9421, 0.7678], ["O", 0.1486, 0.3541, 0.9017], ["O", 0.333, 0.1626, 0.2871], ["O", 0.8736, 0.2282, 0.0122], ["O", 0.8365, 0.7466, 0.9488], ["O", 0.2719, 0.4328, 0.6924], ["O", 0.3525, 0.1996, 0.5343], ["O", 0.6267, 0.8057, 0.0996], ["Zr", 0.6686, 0.76, 0.8758], ["Ta", 0.323, 0.0825, 0.6851], ["Ta", 0.9092, 0.3616, 0.4177], ["O", 0.4836, 0.0012, 0.6514], ["O", 0.3205, 0.8996, 0.2702], ["O", 0.687, 0.4406, 0.1108], ["O", 0.7738, 0.4412, 0.5646], ["O", 0.7927, 0.6727, 0.1904], ["O", 0.6053, 0.5985, 0.9651], ["O", 0.7093, 0.9627, 0.9427], ["Zr", 0.4389, 0.233, 0.1179], ["Zr", 0.8154, 0.8796, 0.113], ["O", 0.0044, 0.7556, 0.1167], ["Zr", 0.9561, 0.3635, 0.9056], ["O", 0.976, 0.9799, 0.7439], ["Zr", 0.3761, 0.5793, 0.5914], ["O", 0.302, 0.4315, 0.4472], ["O", 0.5236, 0.4438, 0.5123], ["O", 0.4717, 0.8418, 0.9065], ["O", 0.976, 0.7263, 0.6026], ["O", 0.1021, 0.9874, 0.2819]]}, "run_times": ["r²SCAN and HSE06 on the channel in our DFT code, 2 runs (3 to 12 atoms): 22 to 28 s each on 16 vCPUs (AMD EPYC, Intel Xeon).", "melt, quench and vibrations of the glass with PET-MAD, 6 runs (93 atoms): 1,764 to 1,951 s each on 4 vCPUs (AMD EPYC).", "r²SCAN relaxation of the glass in our DFT code, 6 runs (93 atoms): 109 to 373 s each on 16 vCPUs (AMD EPYC, Intel Xeon).", "levels of the glass in our DFT code, once with HSE06 and twice with dielectric-dependent PBE0, 6 runs (93 atoms): 173 to 375 s each on 16 vCPUs (AMD EPYC).", "melt and quench of the film with PET-MAD, 16 runs (136 atoms): 1,076 to 2,406 s each on 4 vCPUs (AMD EPYC, Intel Xeon).", "relaxation of the sheet on the film with PET-MAD and D3, 16 runs (172 atoms): 397 to 988 s each on 4 vCPUs (AMD EPYC).", "r²SCAN+rVV10 relaxation of the stack in our DFT code, 16 runs (172 atoms): 67 to 182 s each on 16 vCPUs (AMD EPYC, Intel Xeon)."]}